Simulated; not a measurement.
{"formula": "CuZn3W4O16", "space_group": "P2", "property": "electric field gradients and quadrupole couplings", "method": {"name": "r²SCAN+U (U = 3 eV on Cu and 3 eV on W)", "program": "dft", "known_error": "In our tests on 74 crystals, none a known magnet or with a U, 83 quadrupole couplings lay typically 10% from the measured ones, but small ones can be far off, and in four salts with nearly degenerate d orbitals Fe's Mössbauer splittings were mostly 1.6 to 3 times too large."}, "notes": ["The gradients are for atoms at rest. Vzz is the tensor's principal value of largest size. A coupling is the size of eQVzz/h, for the isotope's tabulated quadrupole moment Q (Stone, IAEA, INDC(NDS)-0833, 2021). A site's number counts its element's sites in the structure's order.", "Spin–orbit coupling is left out, which can move the gradients at and beside W. In our tests it moved some heavy elements' by next to nothing, and Bi's in Bi₂Se₃ by over half.", "We haven't compared a gradient at W1, W2 and W3 with measurement, so the known error doesn't cover it.", "The gradients are those of the magnetic state, whose order, uneven filling of the orbitals or slight distortion can give a site a gradient or an asymmetry that the structure's symmetry forbids. Where it makes a site's atoms differ, the largest is given. An NQR line leaves out the hyperfine field of that order, which would split it.", "The remaining notes are on the crystal's structure and ground state.", "In our tests on ten oxides and oxychlorides of divalent Cu, the gap in r²SCAN with a U missed measured ones by 0.4 eV on average, and was from 1.0 too narrow to 0.4 too wide.", "r²SCAN+U can choose the wrong magnetic order, or give one to a crystal that really has none."], "caution": "Some of these results are doubtful; see the notes after them.", "structure": {"cell": {"a": 6.677, "b": 5.757, "c": 6.858, "beta": 92.67}, "sites": [["Cu", "1a", 0, 0.0077, 0], ["Zn", "1d", 0.5, 0.0165, 0.5], ["Zn", "2e", 0.2509, 0.6557, 0.7494], ["W", "1b", 0, 0.1537, 0.5], ["W", "1c", 0.5, 0.159, 0], ["W", "2e", 0.2496, 0.5184, 0.2513], ["O", "2e", 0.0424, 0.7092, 0.2011], ["O", "2e", 0.0499, 0.2318, 0.2379], ["O", "2e", 0.2036, 0.4424, 0.5154], ["O", "2e", 0.2067, 0.9609, 0.5515], ["O", "2e", 0.2868, 0.9707, 0.9541], ["O", "2e", 0.2994, 0.4447, 0.9864], ["O", "2e", 0.4547, 0.2328, 0.2644], ["O", "2e", 0.4559, 0.7138, 0.2992]], "relaxed_in": "r²SCAN+U (U = 3 eV on Cu and 3 eV on W)", "starting_structure": "a calculated one from the Materials Project"}, "values": {"sites": {"Cu": {"Vzz_1e21_V_per_m2": 26.7, "asymmetry": 0.1, "Vzz_axis": "towards a neighbouring O", "isotope": "63Cu", "quadrupole_coupling_size_MHz": 142, "highest_NQR_line_MHz": 71.3}, "Zn1": {"Vzz_1e21_V_per_m2": 2.64, "asymmetry": 0.95, "isotope": "67Zn", "quadrupole_coupling_size_MHz": 7.8, "highest_NQR_line_MHz": 2.08}, "Zn2": {"Vzz_1e21_V_per_m2": 3.0, "asymmetry": 0.76, "isotope": "67Zn", "quadrupole_coupling_size_MHz": 8.84, "highest_NQR_line_MHz": 2.43}, "W1": {"Vzz_1e21_V_per_m2": 21.1, "asymmetry": 0.71}, "W2": {"Vzz_1e21_V_per_m2": 26.8, "asymmetry": 0.16}, "W3": {"Vzz_1e21_V_per_m2": 19.2, "asymmetry": 0.39}, "O1": {"Vzz_1e21_V_per_m2": -2.2, "asymmetry": 0.27, "isotope": "17O", "quadrupole_coupling_size_MHz": 1.36, "highest_NQR_line_MHz": 0.404}, "O2": {"Vzz_1e21_V_per_m2": -4.63, "asymmetry": 0.51, "isotope": "17O", "quadrupole_coupling_size_MHz": 2.87, "highest_NQR_line_MHz": 0.823}, "O3": {"Vzz_1e21_V_per_m2": -4.65, "asymmetry": 0.59, "isotope": "17O", "quadrupole_coupling_size_MHz": 2.88, "highest_NQR_line_MHz": 0.815}, "O4": {"Vzz_1e21_V_per_m2": -2.38, "asymmetry": 0.27, "isotope": "17O", "quadrupole_coupling_size_MHz": 1.47, "highest_NQR_line_MHz": 0.435}, "O5": {"Vzz_1e21_V_per_m2": -2.97, "asymmetry": 0.98, "isotope": "17O", "quadrupole_coupling_size_MHz": 1.84, "highest_NQR_line_MHz": 0.488}, "O6": {"Vzz_1e21_V_per_m2": -5.04, "asymmetry": 0.47, "isotope": "17O", "quadrupole_coupling_size_MHz": 3.12, "highest_NQR_line_MHz": 0.9}, "O7": {"Vzz_1e21_V_per_m2": -4.74, "asymmetry": 0.65, "isotope": "17O", "quadrupole_coupling_size_MHz": 2.93, "highest_NQR_line_MHz": 0.822}, "O8": {"Vzz_1e21_V_per_m2": -2.23, "asymmetry": 0.33, "isotope": "17O", "quadrupole_coupling_size_MHz": 1.38, "highest_NQR_line_MHz": 0.405}}}, "ground_state": {"method": "r²SCAN+U", "program": "dft", "energy_above_hull_meV_per_atom": 5, "magnetic_order": "ferromagnetic", "kind_of_order_is_decided_in_this_method": false}, "notes_on_the_results": {"notes": ["By Löwdin's projections, Cu's d orbitals hold 9.19 electrons, and dxy + dx²−y² − (dxz + dyz)/2 − dz² is +0.73, with z along the axis of Vzz. These counts move charge from anions to cations, so they compare only between sites with like neighbours, and to about 0.03 electron. A positive imbalance makes Vzz more positive, but uneven p orbitals, which aren't counted, often outweigh it.", "Where the asymmetry is near 1, Vzz's sign and axis say little.", "The remaining notes are on the crystal's structure and ground state.", "The magnetic order is undecided, since the lowest states are too close to rank with confidence.", "The gap depends on the order: in r²SCAN+U and on the same k-points, another state, with opposed spins and no net moment, has a gap that is 0.16 eV wider.", "The electrons with a U may settle in several states, and this is the lowest that a search found in this cell."]}, "run_times": {"this_property": ["r²SCAN+U single point with electric field gradients (24 atoms, 144 k-points, spin-polarised): 71 s on 16 vCPUs (AMD EPYC).", "r²SCAN+U single point (24 atoms, 144 k-points, spin-polarised): 86 s on 16 vCPUs (AMD EPYC).", "Together these used 42 vCPU-minutes."]}}